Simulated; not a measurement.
{"formula": "V6Cr5Ni", "space_group": "Immm", "property": "Bader charges", "method": {"name": "r²SCAN, with Bader's analysis of the density", "program": "our DFT code", "known_error": "In our tests on over 100 crystals, our DFT code's and VASP's mean charges of an element differed by 0.01 e in the median, and by about 0.3 e at most, in perchlorates, where our DFT code's match a calculation with all the electrons."}, "notes": ["A Bader charge is not an oxidation state: in a salt it's usually smaller, and in an alloy it also counts how the atoms share the space.", "Our own script averages the atoms' charges, and gives any maximum of the density on a bond between two like atoms of a non-metal or metalloid to those atoms.", "Electrons between the atoms, as in an electride, count as an atom's unless the density has a maximum there.", "The remaining notes are on the crystal's structure and ground state.", "r²SCAN puts the magnetic metals Cr, Fe and Co too low in energy beside many of their compounds, so one that has been made can seem unstable, most of all where that element is among its competing phases.", "r²SCAN can give a metal moments that are too large, or that the real one lacks, and can choose the wrong order."], "structure": {"cell": {"a": 4.149, "b": 5.87, "c": 12.398}, "sites": [["V", "4g", 0, 0.2462, 0], ["V", "8l", 0, 0.2514, 0.3328], ["Cr", "2b", 0, 0.5, 0.5], ["Cr", "4i", 0, 0, 0.1669], ["Cr", "4j", 0.5, 0, 0.3359], ["Ni", "2c", 0.5, 0.5, 0]], "relaxed_in": "r²SCAN", "starting_structure": "a calculated one from the Alexandria database"}, "values": {"mean_charges_e": {"V": 0.54, "Cr": -0.41, "Ni": -1.21}, "mean_basin_volumes_Å3": {"V": 11.2, "Cr": 13.7, "Ni": 15.3}}, "ground_state": {"method": "r²SCAN", "program": "our DFT code", "energy_above_hull_meV_per_atom": 37, "magnetic_order": "ferrimagnetic"}, "run_times": {"this_property": ["Our DFT code, r²SCAN single point with Bader charges (12 atoms, 576 k-points, spin-polarised): 47 s on 16 vCPUs (AMD EPYC)."]}}